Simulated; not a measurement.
{"formula": "CoRu3Al4", "space_group": "I4/mmm", "property": "altermagnetism and spin splitting", "method": {"name": "r²SCAN", "program": "dft", "known_error": "Its classing of a given order agreed with a second analysis for all 137 antiferromagnets in our tests, so it is as sure as the calculated order and structure."}, "notes": ["In the calculated order, spins are opposed in half of the Co–Co pairs at 4.17 Å and in all at 5.90 Å. The real crystal's pattern can be another.", "The remaining notes are on the crystal's structure and ground state.", "r²SCAN puts the magnetic metals Cr, Fe and Co too low in energy beside many of their compounds, so one that has been made can seem unstable, most of all where that element is among its competing phases."], "caution": "The crystal's structure or ground state is in some doubt; see the notes after the results.", "values": {"is_altermagnet": false, "largest_spin_moment_within_a_sphere_μB": 0.73}, "structure": {"cell": {"a": 4.169, "c": 11.846}, "sites": [["Co", "2a", 0, 0, 0], ["Ru", "2b", 0, 0, 0.5], ["Ru", "4e", 0, 0, 0.2493], ["Al", "8g", 0, 0.5, 0.1232]], "relaxed_in": "r²SCAN", "starting_structure": "a calculated one from the Alexandria database"}, "ground_state": {"method": "r²SCAN", "program": "dft", "energy_above_hull_meV_per_atom": 7, "magnetic_order": "antiferromagnetic"}, "notes_on_the_results": {"notes": ["It isn't an altermagnet, since a translation takes one spin's atoms to the other's, which makes the two spins' bands the same at every k-point. None of the orders that were searched is one.", "The remaining notes are on the crystal's structure and ground state.", "Only some starts reach its moments, and DFT often gives such a metal moments that the real one lacks, so this one's may not be real."]}}